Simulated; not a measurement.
{"formula": "La4AgGeO", "space_group": "Cmcm", "property": "optical response and colour of a metal", "method": {"name": "r²SCAN", "program": "dft", "known_error": "In our tests on 21 metals, its reflectance near 633 nm missed the measured one by 4 percentage points in the median, but by 19 to 28 in copper, TiN and AuAl₂, and in an earlier test by 38 in VN."}, "notes": ["The spectrum is that of independent particles, without local fields or spin–orbit coupling. The free electrons' damping isn't calculated, but taken as 0.1 eV. The transitions between bands are smeared by 0.1 eV, and their lifetimes, which would smooth peaks and dips, are left out.", "A reflectance is a flat surface's at normal incidence, and the colour is that of its mirror reflection in daylight. They and ε are means over polarisations. The film is free-standing and has that mean ε, and the sunlight is AM1.5G. The sphere is far smaller than the wavelength, and a value for a range is a mean over photon energy.", "r²SCAN misplaces the f levels of La, so the transitions from or to them are unreliable.", "The lowest plasmon is taken as the first energy at which ε₁ rises through zero with an ε₂ under 2, or under 5 if that zero is sharp. The strongest peak of energy loss can lie far higher. Over 8 eV ε₁ often grazes zero, so the plasmon can be many eV wide, and another zero could have counted. Its energy hasn't been tested against measurement."], "structure": {"cell": {"a": 6.938, "b": 15.97, "c": 6.929}, "sites": [["La", "4c", 0, 0.069, 0.25], ["La", "4c", 0, 0.4316, 0.25], ["La", "8d", 0.25, 0.25, 0], ["Ag", "4c", 0, 0.6173, 0.25], ["Ge", "4c", 0, 0.8816, 0.25], ["O", "4c", 0, 0.2545, 0.25]], "relaxed_in": "r²SCAN", "starting_structure": "a calculated one from the Alexandria database"}, "values": {"unscreened_plasma_energy_of_free_electrons_eV": 1.85, "least_unscreened_plasma_energy_over_polarisations_eV": 1.7, "polarisation_of_plasmon_and_onset": "along b", "lowest_plasmon_eV": 11.39, "interband_onset_eV": null, "reflectance_percent": {"450 nm": 44, "550 nm": 44, "633 nm": 51, "650 nm": 53}, "permittivity_at_633_nm": {"ε1": -2.6, "ε2": 13}, "interband_ε2": {"0.5 eV": 51, "0.75 eV": 36, "1 eV": 26, "1.25 eV": 23, "1.5 eV": 24, "2 eV": 12, "3 eV": 9.0, "5 eV": 5.8}, "plasmonic_quality_−ε1/ε2_at_633_nm": 0.2, "colour_CIELAB": {"L*": 73, "a*": 4, "b*": 1, "C*": 4}, "sunlight_absorbed_by_an_opaque_piece_percent": 48, "daylight_through_a_10_nm_film_percent": 36, "width_of_hyperbolic_range_eV": 0.0, "absorption_of_a_small_sphere_in_water_um2_per_um3": {"400 to 700 nm": 22, "700 to 1350 nm": 6.0}, "mean_interband_ε2_from_800_to_2500_nm": 31}, "ground_state": {"method": "r²SCAN", "program": "dft", "energy_above_hull_meV_per_atom": 74, "magnetic_order": "none"}, "notes_on_the_results": {"notes": ["The free electrons' plasma energy is 1.85 eV (1.7 along a, 1.9 along b and 1.9 along c). The plasmon is given for light polarised along b, where the crystal conducts best. That polarisation's ε₁ first rises through zero at 0.30 eV, but with an ε₂ of 49 that is too damped to count as a plasmon. The lowest zero that is sharp, or has little loss, is the plasmon at 11.39 eV.", "For light polarised along b, the ε₂ of the transitions between bands is already over 1 at 0.3 eV, the lowest energy that is looked at, so no onset is given. A clear window, in which it stays under 1 just above the plasmon, is looked for only where the plasmon lies under 5 eV.", "The absorption of a small sphere of it in water has no strong, clear peak between 0.5 and 5 eV, but rises to 68 μm² per μm³ by 5 eV. The sphere's plasmon needs ε₁ near −3.5 and a small ε₂.", "From 4.49 eV to 5.24 eV, ε₁ is negative for one polarisation and positive for another, and that is the widest of several such stretches. But to count as hyperbolic it has to be larger in size than ε₂ in both, and no such range is 0.05 eV wide. Within that stretch it comes nearest at 4.64 eV, where ε is −0.81 + 5.8i along a, 1.2 + 5.6i along b and −0.98 + 4.9i along c."]}, "run_times": {"this_property": ["r²SCAN single point with independent-particle optics (14 atoms, 160 k-points, 80-point k-mesh for the optics, 285 bands, k·p interpolation between the k-points): 5.0 min on 4 vCPUs (Intel Xeon)."]}}